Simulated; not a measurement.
{"formula": "CuWO4", "space_group": "P-1", "property": "the thermal expansion, the Grüneisen parameter, and the volume and bulk modulus when warm", "method": {"name": "quasi-harmonic phonons, starting from the crystal as relaxed in r²SCAN", "program": "The DFT code; the learned potential PET-OMat", "settings": {"functional": "PBEsol", "axes": false}, "run_in": "PBEsol", "by_quantity": ["Grüneisen parameter: PBEsol, quasi-harmonic to first order, at 300 K, on the crystal relaxed again in that", "heat capacity: PBEsol, quasi-harmonic to first order, at constant pressure, with the electrons' part, if any, at 300 K, on the crystal relaxed again in that", "linear thermal expansion: PBEsol, quasi-harmonic to first order, at 300 K, on the crystal relaxed again in that; a mean over directions", "mean linear thermal expansion: PBEsol, quasi-harmonic to first order, on the crystal relaxed again in that; a mean over directions"], "in_general": "Phonons at a few wavevectors are calculated with the crystal pulled and pushed, after relaxing it in the chosen functional. Grüneisen's relation gives the expansion, at the volume of 0 K. Further anharmonicity and magnetic disorder are left out. For 50 simple crystals at 300 K, PBEsol and r²SCAN were typically 5–10% off measurement, and one time in ten a quarter off (Adachi, 2009; Corruccini and Gniewek, 1961; others). The DFT code gives the forces and stresses. Our own scripts take the compliance and the phonons by finite differences, and sum over the modes. Learned potentials, on structures that they relaxed, usually guide the choice of wavevectors and swelling.", "caveats": ["Learned potentials only chose its wavevectors and screened its stability.", "Here the full approximation takes each frequency as a straight line in the strain. In our test on seven cubic crystals, a fifth to a third of its rise over the first-order value came from that simplification.", "This first-order formula was chosen here over the full quasi-harmonic one because it matched measured expansions better, and this crystal may have been among those compared."]}, "caution": "Some of these results are doubtful; see the notes after them.", "structure": {"cell": {"a": 4.72, "b": 4.874, "c": 5.874, "alpha": 87.78, "beta": 82.03, "gamma": 86.96}, "sites": [["Cu", "2i", 0.0065, 0.2476, 0.3447], ["W", "2i", 0.4779, 0.2551, 0.8279], ["O", "2i", 0.2348, 0.9036, 0.3806], ["O", "2i", 0.2491, 0.4297, 0.649], ["O", "2i", 0.2832, 0.9485, 0.911], ["O", "2i", 0.2858, 0.4289, 0.1206]], "relaxed_in": "r²SCAN", "starting_structure": "a measured one from the Crystallography Open Database"}, "values": {"mean_linear_thermal_expansion_at_300_K_by_PBEsol_in_10⁻⁶/K": 8.1, "mean_linear_thermal_expansion_from_300_to_1000_K_by_PBEsol_in_10⁻⁶/K": 8.6, "mean_Grüneisen_parameter_at_300_K_by_PBEsol": 0.57, "thermal_pressure_coefficient_at_300_K_by_PBEsol_in_MPa/K": 1.61, "Reuss_bulk_modulus_at_300_K_by_PBEsol_in_GPa": null, "heat_capacity_at_constant_pressure_at_300_K_by_PBEsol_in_J/(K·mol_of_atoms)": 18.8, "volume_at_300_K_with_vibrations_by_PBEsol_in_Å³_per_atom": "11.17 (and 11.07 without them)", "mean_linear_thermal_expansion_at_300_K_in_the_full_quasi-harmonic_approximation_by_PBEsol_in_10⁻⁶/K": 9.1, "share_of_the_positive_part_of_the_expansion_at_300_K_that_modes_with_a_negative_Grüneisen_parameter_cancel_by_PBEsol_in_%": 2}, "notes_on_the_results": {"notes": ["Thermal expansion, quasi-harmonic to first order, in the DFT code with PBEsol, after relaxing the crystal again in that method, to 11.07 Å³ per atom. Its largest moment there is 0.55 μB, where r²SCAN gave 0.68. The phonons are frozen waves at 2 special wavevectors, in supercells of up to 48 atoms, with the crystal pulled and pushed by up to 0.8%. As a check, a set that samples the zone more coarsely (one special wavevector, in a supercell of 48 atoms) gives a mean coefficient of 8.3 × 10⁻⁶/K and a mean Grüneisen parameter of 0.59. Both sets were chosen by the learned potential PET-OMat, which gives 5.2 × 10⁻⁶/K for the mean coefficient, on a structure that the potential relaxed and DFT didn't.", "At 300 K the mean linear coefficient is 8.1 × 10⁻⁶/K. The mean coefficient is 7.4 at 200 K, 8.4 at 400 K, 8.6 at 500 K, 8.7 at 700 K, 8.7 at 1000 K and 8.8 at 1300 K, and averages 8.6 from 300 to 1000 K. The modes and the stiffness are kept as at 0 K, so a real crystal's coefficient usually rises further when hot. At 100 K these wavevectors give 5.4, which may be far off, since they stand poorly for the lowest modes.", "At 300 K the coefficient is the mean Grüneisen parameter, 0.57, times the heat capacity, 2.80 J/(K cm³), over three times the bulk modulus, 66.3 GPa by Reuss's bound, all at the volume that zero-point motion gives at 0 K. The first two multiply to the thermal pressure coefficient, by which the pressure rises at fixed volume: 1.61 MPa/K. The full quasi-harmonic approximation, which lets the crystal soften as it swells, gives 9.1 × 10⁻⁶/K, and in insulators tends to overshoot. Here the full approximation takes each frequency as a straight line in the strain. In our test on seven cubic crystals, a fifth to a third of its rise over the first-order value came from that simplification.", "The lowest third of the modes, at 139 cm⁻¹ on average and with 40% of their kinetic energy on W, have a Grüneisen parameter of 0.96, and add 5.7 × 10⁻⁶/K to the mean coefficient. For the middle third (323 cm⁻¹, 80% on O) those are 0.38 and 1.9, and for the highest (653 cm⁻¹, 95% on O) 0.14 and 0.4. In the coarser set of wavevectors the parameters differ from these by up to 0.03, and the frequencies by up to 4%. Modes with a negative Grüneisen parameter cancel 2% of what the rest adds. In the coarser set that share is 2%.", "Zero-point motion changes the static crystal's volume by +0.33%, and warming to 300 K by a further +0.52%, which makes 11.17 Å³ per atom. The bulk modulus, 69.7 GPa in the static crystal, changes far more steeply with that than a crystal's usually does. So the 60.8 GPa that it comes to when warm isn't counted as a result, and the coefficients, which are divided by it, are less sure. The heat capacity at 300 K is 18.8 J/(K·mol of atoms) at constant volume, and 18.8 at constant pressure.", "The calculated modes' frequencies follow, in cm⁻¹ at the volume of 0 K, with each one's Grüneisen parameter under an even pressure in brackets. At q = (1/4, 0, 0), which stands for 50.0% of the zone: 31 (5.77), 54 (0.41), 87 (0.86), 95 (2.43), 102 (0.98), 123 (0.67), 143 (0.35), 170 (0.51), 180 (0.44), 193 (0.40), 216 (0.76), 220 (0.00), 242 (0.99), 266 (0.26), 277 (0.17), 281 (0.19), 289 (0.42), 299 (0.05), 313 (0.23), 344 (0.54), 356 (0.45), 384 (0.41), 398 (0.53), 421 (0.25), 460 (0.11), 472 (0.39), 517 (0.41), 534 (0.18), 542 (0.24), 645 (0.36), 688 (0.08), 708 (−0.05), 756 (−0.52), 763 (0.07), 859 (−0.10), 874 (−0.19). At q = (1/4, 1/2, 0), which stands for 50.0% of the zone: 74 (1.76), 85 (0.82), 102 (2.37), 104 (−0.06), 117 (0.48), 119 (0.46), 145 (0.52), 158 (0.86), 181 (0.38), 201 (0.74), 213 (0.22), 231 (0.51), 246 (0.46), 256 (0.49), 270 (0.34), 276 (0.18), 290 (0.26), 306 (0.34), 313 (0.29), 343 (0.63), 363 (0.17), 382 (0.36), 406 (0.72), 419 (0.39), 460 (0.02), 490 (0.31), 505 (0.14), 535 (0.34), 554 (0.69), 649 (0.18), 673 (0.33), 714 (−0.08), 762 (−0.48), 778 (−0.10), 858 (−0.20), 870 (−0.10). Here q is in the reciprocal axes of the conventional cell.", "In DFT the crystal is stable at the wavevectors that were calculated, near the volume that zero-point motion gives it, and hasn't been tested elsewhere. It is stable throughout the zone in the learned potential PET-OMat, on a structure that the potential relaxed and DFT didn't. Left out are defects, melting and other changes of phase, and any anharmonicity beyond the modes' shift with strain. The spins keep their order at 0 K, so what its loss does to the volume, which makes Invar and other magnets shrink, is left out too."], "on_the_method": {"caveats": ["The modes and the stiffness are kept as at 0 K, so a real crystal's coefficient usually rises further when hot. At 100 K these wavevectors give 5.4, which may be far off, since they stand poorly for the lowest modes."]}}, "run_times": {"this_calculation": ["PBEsol single point (24 atoms, 36 k-points, spin-polarised): 15 s on 4 vCPUs (AMD EPYC).", "PBEsol single point, 162 runs (spin-polarised): from 12 s (24 atoms, 210 k-points) to 8.0 min (48 atoms, 120 k-points) on 16 vCPUs, summing to 6.1 h.", "PBEsol relaxation (24 atoms, 80 k-points, spin-polarised, 7 steps): 22 s on 16 vCPUs (Intel Xeon).", "The learned potential PET-OMat, relaxation, and quasi-harmonic phonons in supercells (12-atom unit cell): 80 s on 4 vCPUs (AMD EPYC).", "Together these used 98 vCPU-hours."]}}